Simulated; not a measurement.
{"formula": "NaFe(SeO4)2", "space_group": "C2/m", "property": "band gap and magnetic moments under pressure", "method": {"name": "r²SCAN+U (U = 2.5 eV on Fe), from cells of slightly less and more volume with the shape and atoms relaxed, at 0 K", "program": "dft", "known_error": "In our tests of r²SCAN on nine mostly stiff crystals without moments, the gap's dE/d ln V was on average 1.0 eV from the measured one and its dE/dP 7 meV per GPa, though a soft crystal's error per GPa can be many times that, and those tests say nothing of a magnet's slopes."}, "notes": ["The remaining notes are on the crystal's structure and ground state.", "In our tests on oxides, the gap in r²SCAN with a U missed measured ones by 0.5 eV on average, and was about as often too wide as too narrow.", "r²SCAN+U can choose the wrong magnetic order, or give one to a crystal that really has none."], "caution": "Some of these results are doubtful; see the notes after them.", "structure": {"cell": {"a": 8.241, "b": 5.465, "c": 7.124, "beta": 91.63}, "sites": [["Na", "2a", 0, 0, 0], ["Fe", "2c", 0, 0, 0.5], ["Se", "4i", 0.3626, 0, 0.7251], ["O", "4i", 0.2374, 0, 0.54], ["O", "4i", 0.2804, 0, 0.9266], ["O", "8j", 0.0194, 0.2538, 0.2925]], "relaxed_in": "r²SCAN+U (U = 2.5 eV on Fe)", "starting_structure": "a measured one from the Crystallography Open Database"}, "values": {"gap_slope_with_pressure_meV_per_GPa": 8.2, "gap_slope_with_log_volume_eV": -0.26, "least_direct_gap_slope_with_log_volume_eV": -0.25, "log_moment_slope_with_log_volume": 0.0, "hydrostatic_bulk_modulus_GPa": 31.3}, "ground_state": {"method": "r²SCAN+U", "program": "dft", "energy_above_hull_meV_per_atom": 0, "band_gap_eV": 2.52, "magnetic_order": "antiferromagnetic"}, "notes_on_the_results": {"notes": ["With 2% less and more volume (steps of 0.02 in ln V), and the shape and atoms relaxed, in the same magnetic order, the pressure changes by +0.68 and −0.57 GPa, which is a bulk modulus of 31.3 GPa. Each 1% of volume changes a by 0.34%, b by 0.03% and c by 0.62%, and the angles too.", "The r²SCAN+U gap changes by +7 meV when squeezed and by −3 meV when stretched, so dE/d ln V is −0.26 eV and dE/dP is 8.2 meV per GPa. The two sides differ, so that slope is rough.", "The gap stays direct, so the least direct gap has nearly the same slope.", "The integral of the spin density's size, which is 0.41 μB per atom, changes by −0.01% when squeezed and by 0.00% when stretched, so d ln m/d ln V is 0.00.", "A slope of under 1 eV in the volume is within the method's error, so even its sign is unsure."]}, "run_times": {"this_property": ["r²SCAN+U relaxation in a fixed cell, 9 runs (24 atoms, 128 k-points, spin-polarised): from 52 s (2 steps) to 72 s (6 steps) on 16 vCPUs (AMD EPYC), summing to 9.2 min.", "r²SCAN+U single point with band energies, 3 runs (24 atoms, 128 k-points, spin-polarised): from 33 s to 49 s (both of those: bands at 67 k-points) on 16 vCPUs (AMD EPYC), summing to 2.0 min.", "Together these used 3.0 vCPU-hours."]}}